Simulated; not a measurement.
{"formula": "Sr3Pd4Ge4", "space_group": "I-43m", "property": "Bader charges", "method": {"name": "r²SCAN, with Bader's analysis of the density", "program": "our DFT code", "known_error": "In our tests on over 100 crystals, our DFT code's and VASP's mean charges of an element differed by 0.01 e in the median, and by about 0.3 e at most, in perchlorates, where our DFT code's match a calculation with all the electrons."}, "notes": ["A Bader charge is not an oxidation state: in a salt it's usually smaller, and in an alloy it also counts how the atoms share the space.", "Our own script averages the atoms' charges, and gives any maximum of the density on a bond between two like atoms of a non-metal or metalloid to those atoms.", "Electrons between the atoms, as in an electride, count as an atom's unless the density has a maximum there."], "values": {"mean_charges_e": {"Sr": 1.38, "Pd": -0.73, "Ge": -0.3}, "mean_basin_volumes_Å3": {"Sr": 19.8, "Pd": 22.3, "Ge": 23.3}}, "structure": {"cell": {"a": 7.849}, "sites": [["Sr", "6b", 0, 0.5, 0.5], ["Pd", "8c", 0.1402, 0.1402, 0.1402], ["Ge", "8c", 0.3174, 0.3174, 0.3174]], "relaxed_in": "r²SCAN", "starting_structure": "a calculated one from the Alexandria database"}, "ground_state": {"method": "r²SCAN", "program": "our DFT code", "energy_above_hull_meV_per_atom": 80, "magnetic_order": "none"}, "notes_on_the_results": {"notes": ["The remaining notes are on the crystal's structure and ground state.", "The crystal lies 80 meV per atom above another structure of this formula, one from OQMD in space group Immm."]}, "run_times": {"this_property": ["Our DFT code, r²SCAN single point with Bader charges (11 atoms, 8×8×8 k-mesh): 48 s on 4 vCPUs (Intel Xeon)."]}}